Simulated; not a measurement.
{"formula": "Pb(OH)I", "space_group": "Pnma", "property": "point defect", "of": {"defect": "S on O's site"}, "method": {"name": "HSE06 supercell at one k-point, with the atoms held where r²SCAN left them after a search in PBEsol, and corrected for its size", "program": "VASP 6.6.1, with our DFT code for the band gap and the permittivities, and pydefect 0.10.1 for the correction", "known_error": "This sort of defect wasn't checked systematically, but donors' levels deeper than 0.1 eV were 0.3 eV from measured ones on average, and anion vacancies' 0.5 eV; it binds localised holes less deeply than our study in r²SCAN, by up to 2 eV in the widest gaps."}, "notes": ["Charges from +4 to −2 were calculated, in a supercell of 64 atoms whose images lie 11.6 Å apart. There, at one mean-value k-point, away from Γ, VASP relaxed 30 defect structures with PBEsol, and then, with r²SCAN, the best at each charge that the defect held. A relaxation stops, often at its first step in the second functional, once it is predicted to gain under 4 meV more in the first or 8 meV in the second, and that gain is counted. One that runs out of steps may have up to 50 meV left. The size correction (after Kumagai and Oba) uses a static permittivity of 16 to 40 by axis.", "An electron that might trap itself beside it wasn't sought. Only the nearest neighbours are listed, so longer bonds may be left out.", "In such a compound of Pb, HSE06's gap may be too wide as well as too narrow, and the levels' depths err with it.", "The remaining notes are on the crystal's structure and ground state.", "The gap in r²SCAN is typically 20 to 30% too narrow, by our tests.", "With spin–orbit coupling a gap in r²SCAN is usually too narrow, so it needn't be nearer the real one than the gap without."], "caution": "Some of these results are doubtful; see the notes after them.", "structure": {"cell": {"a": 7.915, "b": 4.233, "c": 10.557}, "sites": [["Pb", "4c", 0.1803, 0.25, 0.0794], ["O", "4c", 0.3858, 0.25, 0.4656], ["H", "4c", 0.3146, 0.25, 0.3911], ["I", "4c", 0.4483, 0.25, 0.8189]], "relaxed_in": "r²SCAN", "starting_structure": "a measured one from the Crystallography Open Database"}, "values": {"host_band_gap_eV": 3.68, "stable_charges": [2, 0, -2], "transition_levels": [{"charges": "+2/0", "above_valence_band_eV": 0.71, "below_conduction_band_eV": 2.97}, {"charges": "0/-2", "above_valence_band_eV": 3.14, "below_conduction_band_eV": 0.54}]}, "ground_state": {"method": "r²SCAN", "program": "our DFT code", "energy_above_hull_meV_per_atom": 0, "magnetic_order": "none"}, "notes_on_the_results": {"notes": ["VASP then ran HSE06 on eight of the defect's structures and on the perfect cell, with the atoms held. Those are the states that were stable in r²SCAN or might become so, and the hybrid hasn't tested any other charge. The valence-band top is the perfect cell's highest level, moved by r²SCAN's step from its k-point to the true top, and the gap of 3.7 eV is HSE06's by our DFT code. These values leave out spin–orbit coupling, which narrows the ground state's gap by 0.61 eV.", "As the Fermi level rises through the gap, the defect's charge goes from +2 to 0, then −2. (+2/0) lies 0.71 eV above the valence-band top and 2.97 eV below the conduction-band bottom. It takes more than one electron at once (negative U), and there the charge +1 lies 0.39 eV higher. (0/−2) lies 3.14 eV above the valence-band top and 0.54 eV below the conduction-band bottom. It takes more than one electron at once (negative U), and there the charge −1 lies 0.56 eV higher.", "Counting from the valence-band top, the study from r²SCAN's energies, in the same gap, has (+2/+1) at 0.57 eV; (+1/0) at 0.60 eV; (0/−2) at 3.13 eV. That study's energy at a charge of +1 isn't plain r²SCAN's, whose self-interaction tends to spread a carrier. The trapped hole's energy is taken from its orbital, as calculated in the same structure without that carrier.", "At a charge of 0, it has 1 H at 1.34 Å, where O had 1 H at 0.97 Å, and lies 0.3 Å off the site, and one H atom has moved 0.7 Å away from the defect's site. At a charge of −2, it has 3 Pb at 2.61 to 2.66 Å and 1 H at 2.86 Å, where O had 1 H at 0.97 Å and 3 Pb at 2.38 to 2.49 Å, and lies 0.5 Å off the site, and one H atom has moved 2.4 Å away from the defect's site. At a charge of +2, it has 1 H at 1.38 Å and 1 O at 1.67 Å, where O had 1 H at 0.97 Å, and lies 1.1 Å off the site, and one H atom has moved 1.9 Å off its site.", "With self-interaction taken out, the study in r²SCAN traps a hole 0.60 eV from the valence-band top, at a charge of +1. Methods can differ by half an eV or more on such a carrier, even on one structure.", "At a charge of +4 at least one starting structure didn't settle, or rearranged the whole cell, and is left out."]}, "run_times": {"this_property": ["Our DFT code, r²SCAN single point, 2 runs (16 atoms): 9 s (36 k-points) and 16 s (120 k-points) on 4 vCPUs (AMD EPYC).", "Our DFT code, HSE06 single point with band energies (16 atoms, 20 k-points, bands at 7 k-points): 76 s on 16 vCPUs (Intel Xeon).", "Our DFT code, r²SCAN single point with band energies (16 atoms, 72 k-points, bands at 4 k-points): 9 s on 4 vCPUs (AMD EPYC).", "Our DFT code, r²SCAN DFPT Γ-point phonons, permittivity and Born charges with their ground state (16 atoms, 36 k-points, further k-points of its own for the field's response): 45 s on 16 vCPUs (AMD EPYC).", "Our DFT code, r²SCAN DFPT Γ-point phonons with their ground state (16 atoms, 120 k-points): 45 s on 16 vCPUs (AMD EPYC).", "pydefect, finite-size charge corrections, 58 runs: 2 to 8 s each on 4 vCPUs (AMD EPYC), summing to 3.1 min.", "Its runs, timed or not, include those on the perfect crystal, and the semilocal search for the defect's structures."]}}